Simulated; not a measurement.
{"formula": "BaCaZnP2", "space_group": "Cmc2_1", "property": "refractive index and optical absorption", "method": {"name": "r²SCAN+rVV10 by independent particles, moved to HSE06's gap, without excitons, local fields, phonons or spin–orbit coupling", "program": "dft", "known_error": "In our tests on 54 crystals with direct gaps over 1.2 eV, it missed the refractive index measured below the gap by 3% on average, while Abbe numbers were about a quarter too high, and absorption near the edge was often only half the measured."}, "notes": ["The onsets share the error of HSE06's gap. In our tests on 150 semiconductors to which it gave 1 to 4 eV, HSE06 missed the measured gap by 0.3 eV on average, and was up to about 1 eV too narrow in ionic ones.", "Coordinates of k are in the reciprocal axes of the conventional cell."], "caution": "Some of these results are doubtful; see the notes after them.", "structure": {"cell": {"a": 4.205, "b": 16.826, "c": 6.932}, "sites": [["Ba", "4a", 0, 0.2021, 0], ["Ca", "4a", 0, 0.0251, 0.2988], ["Zn", "4a", 0, 0.4114, 0.1404], ["P", "4a", 0, 0.1563, 0.5543], ["P", "4a", 0, 0.446, 0.5078]], "relaxed_in": "r²SCAN+rVV10", "starting_structure": "a calculated one from the Open Quantum Materials Database"}, "values": {"refractive_index_at_long_wavelengths": 2.96, "electronic_permittivity": 8.73, "refractive_index_at_589_nm": 3.58, "refractive_index_at_589_nm_by_polarisation": {"along a": 3.55, "along b": 3.82, "along c": 3.34}, "birefringence_at_long_wavelengths": 0.069, "birefringence_at_589_nm": 0.474, "abbe_number": null, "onset_of_direct_absorption_at_1_per_μm_eV": 1.69, "onset_above_band_gap_eV": 0.5, "onset_of_direct_absorption_at_10_per_μm_eV": 2.44, "direct_absorption_at_589_nm_per_μm": 3.6, "efficiency_of_an_ideal_solar_cell_0.5_μm_thick_by_direct_absorption_percent": 21.7}, "ground_state": {"method": "r²SCAN+rVV10", "program": "dft", "energy_above_hull_meV_per_atom": 0, "magnetic_order": "none"}, "notes_on_the_results": {"notes": ["Every transition is moved up by 0.36 eV, which makes the least direct gap 1.33 eV, as in HSE06. The band gap in HSE06 is 1.19 eV, and without phonons nothing is absorbed between the two.", "The transition across r²SCAN+rVV10's least direct gap, at the zone-boundary point k = (0, 1, 0), is weak: its Kane energy 2|p|²/m is 0.17 eV, as a mean over polarisations (0.00 along a, 0.00 along b and 0.52 along c). The first transition at that point whose mean Kane energy is 1 eV or more lies 1.33 eV higher.", "Direct absorption that is under 1 per μm, but can still matter in a thick piece, begins at the least direct gap of 1.33 eV.", "Some polarisation reaches 1 per μm at 1.39 eV, and at 2.02 eV all of them do, a spread of 0.63 eV. By axis, it is first reached at 2.02 eV along a, 1.81 eV along b and 1.39 eV along c. In between, the strongest absorption falls back to 1.9 per μm, at 1.66 eV.", "Up to 8 eV, the mean ε₂, smoothed, has a peak of 14 at 4.4 eV.", "Light of 589 nm lies above the direct gap, so the index there is the real part of a complex one, which we haven't tested and which can change fast with the wavelength. The mean index rises by 0.3354 from 656 to 486 nm, for an Abbe number of 7.7, which doesn't count, since the crystal absorbs at or near those wavelengths.", "Sunlight (AM1.5G) offers 40.4 mA/cm² above the band gap of 1.19 eV, of which a film 500 nm thick on a mirror, with no reflection at its front, absorbs 26.6 by direct transitions. With only the radiative loss of a perfect absorber with that gap, a film's efficiency would be 21.7%.", "The remaining notes are on the crystal's structure and ground state.", "At its size, the gap in r²SCAN+rVV10 is typically 20 to 40% too narrow, by our tests, and can be under half the real one."]}, "run_times": {"this_property": ["HSE06 single point (10 atoms, 80 k-points): 27 s on 16 vCPUs (AMD EPYC).", "r²SCAN+rVV10 single point with independent-particle optics, 2 runs (10 atoms, 160 k-points): 47 s (1 k-point for the optics, 36 empty bands) and 7.0 min (66 empty bands) on 4 vCPUs (AMD EPYC).", "Together these used 38 vCPU-minutes."]}}